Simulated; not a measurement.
{"formula": "CaMgSi", "space_group": "Pnma", "property": "relaxed structure and ground state", "method": {"name": "r²SCAN", "program": "dft", "in_general": "The crystal is relaxed with density functional theory in a plane-wave PAW code, using r²SCAN, a meta-GGA functional, with spin. DFT starts from a learned potential's guess (PET-MAD or PET-OMat) where that lies near the starting structure, and from the starting structure too where the guess goes far. A few collinear magnetic orders are tried wherever a moment survives, and the relaxation keeps the starting symmetry unless such an order lowers it. All this is at 0 K, for perfectly ordered crystals, without zero-point energy, spin–orbit coupling, a Hubbard U or long-range dispersion forces."}, "values": {"volume_Å3_per_atom": 22.8, "density_g_per_cm3": 2.24, "formation_energy_eV_per_atom": -0.503, "cohesive_energy_eV_per_atom": 3.32, "band_gap_eV": 0.16, "least_direct_gap_eV": 0.18, "magnetic_order": "none"}, "structure": {"cell": {"a": 7.473, "b": 4.426, "c": 8.272}, "sites": [["Ca", "4c", 0.0189, 0.25, 0.1811], ["Mg", "4c", 0.1435, 0.25, 0.5639], ["Si", "4c", 0.271, 0.25, 0.8861]], "relaxed_in": "r²SCAN", "starting_structure": "a measured one from the Crystallography Open Database", "before_relaxation": {"space_group": "Pnma", "cell": {"a": 7.475, "b": 4.427, "c": 8.315}, "sites": [["Ca", "4c", 0.0194, 0.25, 0.1808], ["Mg", "4c", 0.1442, 0.25, 0.5638], ["Si", "4c", 0.2707, 0.25, 0.8856]]}}, "measured": ["Measured at an unlisted temperature: a = 7.475 Å, b = 4.427 Å and c = 8.315 Å (Whalen et al., Chemistry of Materials, 2010; COD 4000954). The relaxed volume is 0.6% smaller. In the measured cell, the relaxed fractional coordinates put every atom within 0.01 Å of its measured place."], "notes_on_the_results": {"notes": ["Relaxed CaMgSi: space group Pnma, 12 atoms in the primitive cell, 22.80 Å³ per atom, 2.24 g/cm³", "Neighbours: Ca has 5 Si (1 at 3.08, 2 at 3.15 and 2 at 3.20 Å), 6 Mg at 3.29 to 3.49 Å and 2 Ca at 3.74 Å. Mg has 4 Si (2 at 2.73, 1 at 2.81 and 1 at 2.83 Å), 2 Mg at 3.26 Å and 6 Ca at 3.29 to 3.49 Å. Si has 4 Mg (2 at 2.73, 1 at 2.81 and 1 at 2.83 Å) and 5 Ca (1 at 3.08, 2 at 3.15 and 2 at 3.20 Å).", "Formation energy: −0.503 eV per atom, from fcc Ca (space group Fm-3m), hcp Mg (space group P6_3/mmc) and Si (space group Fd-3m).", "Magnetism: no moments survive from a start with parallel spins.", "Band gap (r²SCAN): 0.16 eV, indirect, from Γ to the zone-boundary point k = (0, 0.5, 0.5). The least direct gap is 0.18 eV, at Γ. Here k is in the reciprocal axes of the conventional cell."]}, "run_times": {"this_calculation": ["r²SCAN single point, 4 runs (12 atoms): from 6 s (54 k-points, light settings) to 11 s (144 k-points) on 4 vCPUs (AMD EPYC), summing to 35 s.", "r²SCAN relaxation (12 atoms, 72 k-points, 5 steps): 7 s on 16 vCPUs (AMD EPYC).", "r²SCAN single point with band energies (12 atoms, 90 k-points, bands at 120 k-points): 9 s on 16 vCPUs (AMD EPYC).", "r²SCAN single point with band energies (12 atoms, 90 k-points, bands at 32 k-points): 16 s on 4 vCPUs (AMD EPYC).", "Together these used 7.7 vCPU-minutes."]}}